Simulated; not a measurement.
{"formula": "C13H15F3N2OS", "space_group": "P2_1", "property": "band gap", "method": {"name": "HSE06, without phonons or spin–orbit coupling, but for the values that name the coupling", "program": "dft", "known_error": "In our tests on crystals of molecules or rare-gas atoms, HSE06's gap was 2 to 4.6 eV narrower than our G₀W₀'s and 3.8 narrower than one measured band gap, though 0.3 above one edge of absorption."}, "notes": ["Coordinates of k are in the reciprocal axes of the conventional cell."], "values": {"band_gap_eV": 4.95, "gap_type": "indirect", "valence_top_at": "Γ", "conduction_bottom_at": "zone-boundary point k = (0.5, 0, −0.5)", "least_direct_gap_eV": 4.98, "least_direct_gap_at": "zone-boundary point k = (0, 0, 0.5)", "band_gap_with_spin_orbit_eV": 4.95}, "structure": {"cell": {"a": 9.133, "b": 7.669, "c": 10.153, "beta": 90.95}, "sites": [["C", "2a", 0.0081, 0, 0.2986], ["C", "2a", 0.1587, 0.9512, 0.2631], ["C", "2a", 0.1852, 0.768, 0.3262], ["C", "2a", 0.1914, 0.8934, 0.8247], ["C", "2a", 0.227, 0.215, 0.4041], ["C", "2a", 0.2695, 0.08, 0.3215], ["C", "2a", 0.2818, 0.0356, 0.891], ["C", "2a", 0.2966, 0.1938, 0.8011], ["C", "2a", 0.3316, 0.3296, 0.4552], ["C", "2a", 0.4169, 0.0589, 0.2916], ["C", "2a", 0.4315, 0.973, 0.9393], ["C", "2a", 0.4782, 0.3086, 0.425], ["C", "2a", 0.4791, 0.6721, 0.6562], ["H", "2a", 0.0758, 0.9296, 0.8193], ["H", "2a", 0.0999, 0.846, 0.0796], ["H", "2a", 0.1127, 0.2329, 0.4282], ["H", "2a", 0.2009, 0.7688, 0.8758], ["H", "2a", 0.1912, 0.2323, 0.7591], ["H", "2a", 0.2288, 0.8757, 0.7241], ["H", "2a", 0.2971, 0.4346, 0.5188], ["H", "2a", 0.3433, 0.306, 0.8534], ["H", "2a", 0.3691, 0.1604, 0.7203], ["H", "2a", 0.3649, 0.6526, 0.6789], ["H", "2a", 0.4215, 0.8586, 1.0022], ["H", "2a", 0.4503, 0.9542, 0.2275], ["H", "2a", 0.4409, 0.8985, 0.535], ["H", "2a", 0.4899, 0.0747, 0.9943], ["H", "2a", 0.4974, 0.9381, 0.8544], ["O", "2a", 0.0327, 0.1689, 0.9849], ["N", "2a", 0.1112, 0.5355, 0.6778], ["N", "2a", 0.1742, 0.9323, 0.1208], ["S", "2a", 0.1821, 0.1228, 0.0347], ["F", "2a", 0.0827, 0.6539, 0.2866], ["F", "2a", 0.1791, 0.7798, 0.4578], ["F", "2a", 0.3153, 0.703, 0.2948]], "relaxed_in": "r²SCAN+rVV10", "starting_structure": "a measured one from the Crystallography Open Database"}, "ground_state": {"method": "r²SCAN+rVV10", "program": "dft", "energy_above_hull_meV_per_atom": 291, "band_gap_eV": 3.94, "magnetic_order": "none"}, "notes_on_the_results": {"notes": ["Spin–orbit coupling doesn't change the gap in r²SCAN on this structure, and so is taken not to change HSE06's.", "The remaining notes are on the crystal's structure and ground state.", "Its volume ends 7% smaller than in the measured structure from which it began. The calculation leaves out thermal and zero-point expansion."]}, "run_times": {"this_property": ["HSE06 single point with band energies (70 atoms, 8 k-points, bands at 4 k-points): 42 s on 32 vCPUs (Intel Xeon).", "r²SCAN single point, 2 runs (70 atoms): 9 s (18 k-points) and 23 s (75 k-points) on 16 vCPUs (AMD EPYC).", "r²SCAN single point with band energies, 2 runs (70 atoms, 18 k-points): 23 s (bands at 36 k-points) and 51 s (bands at 59 k-points) on 16 vCPUs (AMD EPYC).", "r²SCAN+SOC single point with band energies (70 atoms, 18 k-points, with a search for the band edges over many further k-points): 2.3 min on 16 vCPUs (AMD EPYC).", "Together these used 87 vCPU-minutes.", "Of these, the runs added for a study of the band edges with spin–orbit coupling (methods run: r²SCAN, r²SCAN+SOC) used 65 vCPU-minutes.", "A calculation may also rest on runs that weren't added for it."]}}